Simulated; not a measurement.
{"formula": "CuC6N2H4SCl", "space_group": "Ima2", "property": "Bader charges", "method": {"name": "r²SCAN+rVV10, with Bader's analysis of the density", "program": "our DFT code", "known_error": "In our tests on over 100 crystals, our DFT code's and VASP's mean charges of an element differed by 0.01 e in the median, and by about 0.3 e at most, in perchlorates, where our DFT code's match a calculation with all the electrons."}, "notes": ["Sites are numbered by element in the order of the structure's list, and are given only where an element's atoms differ by 0.05 e or more.", "A Bader charge is not an oxidation state: in a salt it's usually smaller, and in an alloy it also counts how the atoms share the space.", "Our own script averages the atoms' charges, and gives any maximum of the density on a bond between two like atoms of a non-metal or metalloid to those atoms.", "The remaining notes are on the crystal's structure and ground state.", "r²SCAN binds monovalent Cu in halides too weakly against divalent Cu and the metal, by 0.3 to 0.5 eV for each Cu atom in our tests against measurement. So it makes the real CuCl, CuBr and CuI unstable, and halides with less Cu too stable.", "r²SCAN+rVV10 puts Cu's and Ag's filled d levels too high, so such a compound's gap is typically 0.6 to 1.1 eV too narrow, and can close."], "structure": {"cell": {"a": 12.108, "b": 3.728, "c": 15.456}, "sites": [["Cu", "4a", 0, 0, 0], ["C", "8c", 0.1323, 0.2376, 0.3085], ["C", "8c", 0.191, 0.1227, 0.8794], ["C", "8c", 0.1914, 0.0973, 0.2408], ["N", "8c", 0.1474, 0.5238, 0.4518], ["H", "8c", 0.043, 0.2559, 0.8082], ["H", "8c", 0.1472, -0.0135, 0.186], ["S", "4b", 0.25, 0.6522, 0.5137], ["Cl", "4a", 0, 0, 0.5948]], "relaxed_in": "r²SCAN+rVV10", "starting_structure": "a measured one from the Crystallography Open Database"}, "values": {"mean_charges_e": {"Cu": 0.77, "C": 0.15, "N": -1.35, "H": 0.08, "S": 1.35, "Cl": -0.69}, "charges_of_unlike_sites_e": {"C1": -0.01, "C2": 0.49, "C3": -0.01}, "mean_basin_volumes_Å3": {"Cu": 14.0, "C": 10.0, "N": 12.9, "H": 6.0, "S": 20.1, "Cl": 30.4}}, "ground_state": {"method": "r²SCAN+rVV10", "program": "our DFT code", "energy_above_hull_meV_per_atom": 294, "magnetic_order": "none"}, "notes_on_the_results": {"notes": ["The remaining notes are on the crystal's structure and ground state.", "Its volume ends 6% smaller than in the measured structure from which it began. The calculation leaves out thermal and zero-point expansion."]}, "run_times": {"this_property": ["Our DFT code, r²SCAN+rVV10 single point with Bader charges (30 atoms, 144 k-points): 24 s on 16 vCPUs (AMD EPYC)."]}}